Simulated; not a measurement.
{"formula": "C6H15Cl2N", "space_group": "P-1", "property": "Bader charges", "method": {"name": "r²SCAN+rVV10, with Bader's analysis of the density", "program": "our DFT code", "known_error": "In our tests on over 100 crystals, our DFT code's and VASP's mean charges of an element differed by 0.01 e in the median, and by about 0.3 e at most, in perchlorates, where our DFT code's match a calculation with all the electrons."}, "notes": ["Sites are numbered by element in the order of the structure's list, and are given only where an element's atoms differ by 0.05 e or more.", "A Bader charge is not an oxidation state: in a salt it's usually smaller, and in an alloy it also counts how the atoms share the space.", "Our own script averages the atoms' charges, and gives any maximum of the density on a bond between two like atoms of a non-metal or metalloid to those atoms.", "The remaining notes are on the crystal's structure and ground state.", "In a crystal of molecules, the gap in r²SCAN+rVV10 was typically 35 to 45% narrower than by G₀W₀ in our tests."], "values": {"mean_charges_e": {"C": 0.13, "H": 0.09, "N": -1.07, "Cl": -0.54}, "charges_of_unlike_sites_e": {"C1": -0.04, "C2": -0.03, "C3": 0.08, "C4": 0.26, "C5": 0.26, "C6": 0.27, "H1": 0.04, "H2": 0.03, "H3": 0.09, "H4": 0.48, "H5": 0.04, "H6": 0.04, "H7": 0.04, "H8": 0.04, "H9": 0.12, "H10": 0.05, "H11": 0.05, "H12": 0.09, "H13": 0.08, "H14": 0.08, "H15": 0.1, "Cl1": -0.78, "Cl2": -0.3}, "mean_basin_volumes_Å3": {"C": 8.8, "H": 5.9, "N": 8.6, "Cl": 32.6}}, "structure": {"cell": {"a": 6.884, "b": 7.973, "c": 8.6, "alpha": 67.61, "beta": 84.49, "gamma": 89.15}, "sites": [["C", "2i", 0.1524, 0.4267, 0.2875], ["C", "2i", 0.1692, 0.8572, 0.3846], ["C", "2i", 0.2307, 0.2516, 0.8756], ["C", "2i", 0.2725, 0.2601, 0.3092], ["C", "2i", 0.2997, 0.9864, 0.2371], ["C", "2i", 0.3205, 0.295, 0.0102], ["H", "2i", -0.0013, 0.3981, 0.2833], ["H", "2i", 0.0193, 0.8593, 0.3523], ["H", "2i", 0.0792, 0.2918, 0.8671], ["H", "2i", 0.0789, 0.1768, 0.1793], ["H", "2i", 0.1638, 0.4629, 0.3963], ["H", "2i", 0.1701, 0.8854, 0.4992], ["H", "2i", 0.2024, 0.5432, 0.1737], ["H", "2i", 0.2238, 0.7207, 0.4144], ["H", "2i", 0.2412, 0.1103, 0.8892], ["H", "2i", 0.2364, 0.1551, 0.4341], ["H", "2i", 0.2987, 0.948, 0.1281], ["H", "2i", 0.2947, 0.4366, 0.9911], ["H", "2i", 0.4297, 0.2879, 0.2926], ["H", "2i", 0.4505, 0.9891, 0.2655], ["H", "2i", 0.4773, 0.2715, 0.0081], ["N", "2i", 0.2318, 0.1788, 0.1835], ["Cl", "2i", 0.2083, 0.8159, 0.8479], ["Cl", "2i", 0.364, 0.3817, 0.6762]], "relaxed_in": "r²SCAN+rVV10", "starting_structure": "a measured one from the Crystallography Open Database"}, "ground_state": {"method": "r²SCAN+rVV10", "program": "our DFT code", "energy_above_hull_meV_per_atom": 95, "magnetic_order": "none"}, "notes_on_the_results": {"notes": ["The remaining notes are on the crystal's structure and ground state.", "Its volume ends 5% smaller than in the measured structure from which it began. The calculation leaves out thermal and zero-point expansion."]}, "run_times": {"this_property": ["Our DFT code, r²SCAN+rVV10 single point with Bader charges (48 atoms, 96 k-points): 37 s on 16 vCPUs (Intel Xeon)."]}}